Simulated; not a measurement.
{"formula": "LiSrAl3N4", "space_group": "P-1", "property": "infrared spectrum", "method": {"name": "r²SCAN, from the harmonic vibrations at Γ and the Born charges", "program": "dft", "known_error": "In our tests of r²SCAN on 200 measured infrared and Raman lines of 41 crystals, half of the frequencies were within 1.6% and nine in ten within 7%, soft ones worst, but no intensity was compared with a measurement."}, "notes": ["By symmetry, the optical modes are 54Ag, seen in Raman spectra alone; and 51Au, seen in infrared spectra alone.", "Only a few kinds of bond are examined in naming a mode's motion, so it may also stretch others.", "The lines are at their harmonic, transverse frequencies. Stability away from Γ wasn't calculated. Intensities are areas, averaged over directions and for a mole of the formula as it's written. A relative one has the largest as 100, and is null where symmetry forbids the line. Only the main shares of the kinetic energy are given.", "The remaining notes are on the crystal's structure and ground state.", "The gap in r²SCAN is typically 20 to 30% too narrow, by our tests."], "values": {"infrared_active_lines": 51, "strongest_line_cm-1": 689, "its_intensity_km_per_mol": 1313, "total_intensity_km_per_mol": 8895, "highest_polar_longitudinal_frequency_cm-1": 871, "lines": [{"frequency_cm-1": 80, "symmetry": "Au", "relative_intensity": 4, "raman_active": false, "kinetic_energy": "Sr 81%"}, {"frequency_cm-1": 102, "symmetry": "Ag", "relative_intensity": null, "raman_active": true, "kinetic_energy": "Sr 95%"}, {"frequency_cm-1": 109, "symmetry": "Ag", "relative_intensity": null, "raman_active": true, "kinetic_energy": "Sr 93%"}, {"frequency_cm-1": 113, "symmetry": "Ag", "relative_intensity": null, "raman_active": true, "kinetic_energy": "Sr 95%"}, {"frequency_cm-1": 116, "symmetry": "Au", "relative_intensity": 3, "raman_active": false, "kinetic_energy": "Sr 82%"}, {"frequency_cm-1": 125, "symmetry": "Au", "relative_intensity": 3, "raman_active": false, "kinetic_energy": "Sr 85%"}, {"frequency_cm-1": 131, "symmetry": "Ag", "relative_intensity": null, "raman_active": true, "kinetic_energy": "Sr 91%"}, {"frequency_cm-1": 145, "symmetry": "Au", "relative_intensity": 5, "raman_active": false, "kinetic_energy": "Sr 71%, Al 17%"}, {"frequency_cm-1": 158, "symmetry": "Ag", "relative_intensity": null, "raman_active": true, "kinetic_energy": "Sr 95%"}, {"frequency_cm-1": 164, "symmetry": "Au", "relative_intensity": 14, "raman_active": false, "kinetic_energy": "Sr 55%, Al 24%, N 18%"}, {"frequency_cm-1": 179, "symmetry": "Ag", "relative_intensity": null, "raman_active": true, "kinetic_energy": "Sr 84%"}, {"frequency_cm-1": 180, "symmetry": "Au", "relative_intensity": 6, "raman_active": false, "kinetic_energy": "Sr 60%, Al 23%"}, {"frequency_cm-1": 199, "symmetry": "Au", "relative_intensity": 0, "raman_active": false, "kinetic_energy": "Al 41%, N 27%, Sr 19%"}, {"frequency_cm-1": 202, "symmetry": "Ag", "relative_intensity": null, "raman_active": true, "kinetic_energy": "Al 47%, N 32%"}, {"frequency_cm-1": 216, "symmetry": "Ag", "relative_intensity": null, "raman_active": true, "kinetic_energy": "N 47%, Li 24%, Al 23%"}, {"frequency_cm-1": 219, "symmetry": "Au", "relative_intensity": 0, "raman_active": false, "kinetic_energy": "Al 64%, N 30%"}, {"frequency_cm-1": 227, "symmetry": "Ag", "relative_intensity": null, "raman_active": true, "kinetic_energy": "N 42%, Al 31%, Li 23%"}, {"frequency_cm-1": 230, "symmetry": "Au", "relative_intensity": 1, "raman_active": false, "kinetic_energy": "Al 53%, N 37%"}, {"frequency_cm-1": 233, "symmetry": "Ag", "relative_intensity": null, "raman_active": true, "kinetic_energy": "Al 53%, N 38%"}, {"frequency_cm-1": 244, "symmetry": "Au", "relative_intensity": 4, "raman_active": false, "kinetic_energy": "Li 36%, N 33%, Al 28%"}, {"frequency_cm-1": 249, "symmetry": "Au", "relative_intensity": 4, "raman_active": false, "kinetic_energy": "N 43%, Al 30%, Li 22%"}, {"frequency_cm-1": 250, "symmetry": "Ag", "relative_intensity": null, "raman_active": true, "kinetic_energy": "N 45%, Al 39%"}, {"frequency_cm-1": 266, "symmetry": "Au", "relative_intensity": 6, "raman_active": false, "kinetic_energy": "Al 48%, N 29%, Li 20%"}, {"frequency_cm-1": 269, "symmetry": "Ag", "relative_intensity": null, "raman_active": true, "kinetic_energy": "Li 46%, Al 29%, N 24%"}, {"frequency_cm-1": 282, "symmetry": "Au", "relative_intensity": 3, "raman_active": false, "kinetic_energy": "Al 47%, N 37%, Li 15%"}, {"frequency_cm-1": 292, "symmetry": "Ag", "relative_intensity": null, "raman_active": true, "kinetic_energy": "Al 54%, N 38%"}, {"frequency_cm-1": 295, "symmetry": "Au", "relative_intensity": 6, "raman_active": false, "kinetic_energy": "Li 48%, Al 27%, N 23%"}, {"frequency_cm-1": 305, "symmetry": "Ag", "relative_intensity": null, "raman_active": true, "kinetic_energy": "Al 64%, N 25%"}, {"frequency_cm-1": 311, "symmetry": "Au", "relative_intensity": 2, "raman_active": false, "kinetic_energy": "Al 57%, N 38%"}, {"frequency_cm-1": 315, "symmetry": "Au", "relative_intensity": 2, "raman_active": false, "kinetic_energy": "Al 64%, N 33%"}, {"frequency_cm-1": 315, "symmetry": "Ag", "relative_intensity": null, "raman_active": true, "kinetic_energy": "Al 60%, N 32%"}, {"frequency_cm-1": 324, "symmetry": "Ag", "relative_intensity": null, "raman_active": true, "kinetic_energy": "Al 59%, N 38%"}, {"frequency_cm-1": 341, "symmetry": "Au", "relative_intensity": 6, "raman_active": false, "kinetic_energy": "Al 46%, N 42%"}, {"frequency_cm-1": 344, "symmetry": "Ag", "relative_intensity": null, "raman_active": true, "kinetic_energy": "Al 57%, N 31%"}, {"frequency_cm-1": 354, "symmetry": "Ag", "relative_intensity": null, "raman_active": true, "kinetic_energy": "Al 59%, N 30%"}, {"frequency_cm-1": 358, "symmetry": "Au", "relative_intensity": 0, "raman_active": false, "kinetic_energy": "Al 54%, N 30%, Li 16%"}, {"frequency_cm-1": 361, "symmetry": "Ag", "relative_intensity": null, "raman_active": true, "kinetic_energy": "Al 51%, N 41%"}, {"frequency_cm-1": 365, "symmetry": "Au", "relative_intensity": 2, "raman_active": false, "kinetic_energy": "Al 57%, N 40%"}, {"frequency_cm-1": 374, "symmetry": "Ag", "relative_intensity": null, "raman_active": true, "kinetic_energy": "Al 58%, Li 25%, N 17%"}, {"frequency_cm-1": 379, "symmetry": "Ag", "relative_intensity": null, "raman_active": true, "kinetic_energy": "Al 64%, N 25%"}, {"frequency_cm-1": 381, "symmetry": "Au", "relative_intensity": 11, "raman_active": false, "kinetic_energy": "Al 69%, N 26%"}, {"frequency_cm-1": 395, "symmetry": "Ag", "relative_intensity": null, "raman_active": true, "kinetic_energy": "N 48%, Al 32%, Li 21%"}, {"frequency_cm-1": 397, "symmetry": "Ag", "relative_intensity": null, "raman_active": true, "kinetic_energy": "Al 59%, N 36%"}, {"frequency_cm-1": 401, "symmetry": "Au", "relative_intensity": 20, "raman_active": false, "kinetic_energy": "N 57%, Al 35%"}, {"frequency_cm-1": 405, "symmetry": "Au", "relative_intensity": 15, "raman_active": false, "kinetic_energy": "Al 56%, N 37%"}, {"frequency_cm-1": 407, "symmetry": "Ag", "relative_intensity": null, "raman_active": true, "kinetic_energy": "Al 62%, N 25%"}, {"frequency_cm-1": 416, "symmetry": "Ag", "relative_intensity": null, "raman_active": true, "kinetic_energy": "N 42%, Al 41%, Li 17%"}, {"frequency_cm-1": 418, "symmetry": "Au", "relative_intensity": 8, "raman_active": false, "kinetic_energy": "N 63%, Al 28%"}, {"frequency_cm-1": 419, "symmetry": "Ag", "relative_intensity": null, "raman_active": true, "kinetic_energy": "N 62%, Al 34%"}, {"frequency_cm-1": 435, "symmetry": "Ag", "relative_intensity": null, "raman_active": true, "kinetic_energy": "Al 45%, N 45%"}, {"frequency_cm-1": 441, "symmetry": "Au", "relative_intensity": 4, "raman_active": false, "kinetic_energy": "N 51%, Al 26%, Li 22%"}, {"frequency_cm-1": 443, "symmetry": "Ag", "relative_intensity": null, "raman_active": true, "kinetic_energy": "Li 41%, N 30%, Al 29%"}, {"frequency_cm-1": 447, "symmetry": "Au", "relative_intensity": 7, "raman_active": false, "kinetic_energy": "N 59%, Al 28%"}, {"frequency_cm-1": 456, "symmetry": "Au", "relative_intensity": 5, "raman_active": false, "kinetic_energy": "Li 46%, N 29%, Al 25%"}, {"frequency_cm-1": 456, "symmetry": "Ag", "relative_intensity": null, "raman_active": true, "kinetic_energy": "Al 47%, N 41%"}, {"frequency_cm-1": 459, "symmetry": "Au", "relative_intensity": 2, "raman_active": false, "kinetic_energy": "Li 45%, Al 27%, N 27%"}, {"frequency_cm-1": 461, "symmetry": "Ag", "relative_intensity": null, "raman_active": true, "kinetic_energy": "Al 46%, N 36%, Li 17%"}, {"frequency_cm-1": 470, "symmetry": "Au", "relative_intensity": 2, "raman_active": false, "kinetic_energy": "Al 38%, N 32%, Li 30%"}, {"frequency_cm-1": 485, "symmetry": "Ag", "relative_intensity": null, "raman_active": true, "kinetic_energy": "Li 46%, N 30%, Al 24%", "motion": "stretches Li–N"}, {"frequency_cm-1": 502, "symmetry": "Ag", "relative_intensity": null, "raman_active": true, "kinetic_energy": "Li 39%, Al 35%, N 25%"}, {"frequency_cm-1": 504, "symmetry": "Au", "relative_intensity": 9, "raman_active": false, "kinetic_energy": "N 40%, Li 31%, Al 28%"}, {"frequency_cm-1": 513, "symmetry": "Ag", "relative_intensity": null, "raman_active": true, "kinetic_energy": "Li 40%, N 39%, Al 21%", "motion": "stretches Li–N"}, {"frequency_cm-1": 522, "symmetry": "Ag", "relative_intensity": null, "raman_active": true, "kinetic_energy": "N 57%, Al 22%, Li 21%"}, {"frequency_cm-1": 522, "symmetry": "Au", "relative_intensity": 35, "raman_active": false, "kinetic_energy": "N 44%, Al 29%, Li 27%", "motion": "stretches Li–N"}, {"frequency_cm-1": 528, "symmetry": "Au", "relative_intensity": 2, "raman_active": false, "kinetic_energy": "Al 41%, N 34%, Li 26%"}, {"frequency_cm-1": 535, "symmetry": "Au", "relative_intensity": 7, "raman_active": false, "kinetic_energy": "Al 35%, Li 33%, N 32%", "motion": "stretches Li–N"}, {"frequency_cm-1": 537, "symmetry": "Ag", "relative_intensity": null, "raman_active": true, "kinetic_energy": "N 49%, Al 31%, Li 20%"}, {"frequency_cm-1": 545, "symmetry": "Au", "relative_intensity": 37, "raman_active": false, "kinetic_energy": "N 51%, Al 33%, Li 16%", "motion": "stretches Al–N and Li–N"}, {"frequency_cm-1": 549, "symmetry": "Ag", "relative_intensity": null, "raman_active": true, "kinetic_energy": "Al 45%, N 35%, Li 20%"}, {"frequency_cm-1": 552, "symmetry": "Ag", "relative_intensity": null, "raman_active": true, "kinetic_energy": "N 58%, Al 30%"}, {"frequency_cm-1": 556, "symmetry": "Ag", "relative_intensity": null, "raman_active": true, "kinetic_energy": "Al 57%, N 31%"}, {"frequency_cm-1": 563, "symmetry": "Au", "relative_intensity": 35, "raman_active": false, "kinetic_energy": "Li 39%, N 37%, Al 24%", "motion": "stretches Li–N and Al–N"}, {"frequency_cm-1": 581, "symmetry": "Au", "relative_intensity": 4, "raman_active": false, "kinetic_energy": "Al 48%, N 38%"}, {"frequency_cm-1": 585, "symmetry": "Ag", "relative_intensity": null, "raman_active": true, "kinetic_energy": "N 74%, Al 20%", "motion": "stretches Al–N"}, {"frequency_cm-1": 598, "symmetry": "Au", "relative_intensity": 7, "raman_active": false, "kinetic_energy": "N 60%, Al 33%", "motion": "stretches Al–N"}, {"frequency_cm-1": 605, "symmetry": "Ag", "relative_intensity": null, "raman_active": true, "kinetic_energy": "Al 58%, N 40%", "motion": "stretches Al–N"}, {"frequency_cm-1": 611, "symmetry": "Ag", "relative_intensity": null, "raman_active": true, "kinetic_energy": "N 67%, Al 27%", "motion": "stretches Al–N"}, {"frequency_cm-1": 614, "symmetry": "Au", "relative_intensity": 23, "raman_active": false, "kinetic_energy": "N 67%, Al 31%", "motion": "stretches Al–N"}, {"frequency_cm-1": 614, "symmetry": "Ag", "relative_intensity": null, "raman_active": true, "kinetic_energy": "N 67%, Al 20%", "motion": "stretches Al–N"}, {"frequency_cm-1": 617, "symmetry": "Au", "relative_intensity": 12, "raman_active": false, "kinetic_energy": "N 60%, Al 39%", "motion": "stretches Al–N"}, {"frequency_cm-1": 628, "symmetry": "Au", "relative_intensity": 25, "raman_active": false, "kinetic_energy": "N 55%, Al 44%", "motion": "stretches Al–N"}, {"frequency_cm-1": 633, "symmetry": "Ag", "relative_intensity": null, "raman_active": true, "kinetic_energy": "N 68%, Al 29%", "motion": "stretches Al–N"}, {"frequency_cm-1": 641, "symmetry": "Au", "relative_intensity": 24, "raman_active": false, "kinetic_energy": "N 68%, Al 30%", "motion": "stretches Al–N"}, {"frequency_cm-1": 658, "symmetry": "Au", "relative_intensity": 18, "raman_active": false, "kinetic_energy": "N 72%, Al 27%", "motion": "stretches Al–N"}, {"frequency_cm-1": 659, "symmetry": "Ag", "relative_intensity": null, "raman_active": true, "kinetic_energy": "N 58%, Al 40%", "motion": "stretches Al–N"}, {"frequency_cm-1": 677, "symmetry": "Au", "relative_intensity": 68, "raman_active": false, "kinetic_energy": "N 72%, Al 27%", "motion": "stretches Al–N"}, {"frequency_cm-1": 689, "symmetry": "Au", "relative_intensity": 100, "raman_active": false, "kinetic_energy": "N 74%, Al 26%", "motion": "stretches Al–N"}, {"frequency_cm-1": 690, "symmetry": "Ag", "relative_intensity": null, "raman_active": true, "kinetic_energy": "N 76%, Al 24%", "motion": "stretches Al–N"}, {"frequency_cm-1": 697, "symmetry": "Au", "relative_intensity": 13, "raman_active": false, "kinetic_energy": "N 78%, Al 22%", "motion": "stretches Al–N"}, {"frequency_cm-1": 703, "symmetry": "Ag", "relative_intensity": null, "raman_active": true, "kinetic_energy": "N 79%, Al 20%", "motion": "stretches Al–N"}, {"frequency_cm-1": 707, "symmetry": "Au", "relative_intensity": 15, "raman_active": false, "kinetic_energy": "N 77%, Al 23%", "motion": "stretches Al–N"}, {"frequency_cm-1": 717, "symmetry": "Au", "relative_intensity": 44, "raman_active": false, "kinetic_energy": "N 78%, Al 22%", "motion": "stretches Al–N"}, {"frequency_cm-1": 721, "symmetry": "Ag", "relative_intensity": null, "raman_active": true, "kinetic_energy": "N 84%, Al 15%", "motion": "stretches Al–N"}, {"frequency_cm-1": 724, "symmetry": "Ag", "relative_intensity": null, "raman_active": true, "kinetic_energy": "N 77%, Al 22%", "motion": "stretches Al–N"}, {"frequency_cm-1": 725, "symmetry": "Au", "relative_intensity": 9, "raman_active": false, "kinetic_energy": "N 82%, Al 17%", "motion": "stretches Al–N"}, {"frequency_cm-1": 742, "symmetry": "Ag", "relative_intensity": null, "raman_active": true, "kinetic_energy": "N 82%, Al 17%", "motion": "stretches Al–N"}, {"frequency_cm-1": 747, "symmetry": "Au", "relative_intensity": 20, "raman_active": false, "kinetic_energy": "N 78%, Al 21%", "motion": "stretches Al–N"}, {"frequency_cm-1": 754, "symmetry": "Ag", "relative_intensity": null, "raman_active": true, "kinetic_energy": "N 84%, Al 15%", "motion": "stretches Al–N"}, {"frequency_cm-1": 763, "symmetry": "Ag", "relative_intensity": null, "raman_active": true, "kinetic_energy": "N 86%", "motion": "stretches Al–N"}, {"frequency_cm-1": 772, "symmetry": "Au", "relative_intensity": 14, "raman_active": false, "kinetic_energy": "N 82%, Al 17%", "motion": "stretches Al–N"}, {"frequency_cm-1": 805, "symmetry": "Ag", "relative_intensity": null, "raman_active": true, "kinetic_energy": "N 86%", "motion": "stretches Al–N"}, {"frequency_cm-1": 808, "symmetry": "Au", "relative_intensity": 2, "raman_active": false, "kinetic_energy": "N 84%", "motion": "stretches Al–N"}, {"frequency_cm-1": 824, "symmetry": "Au", "relative_intensity": 9, "raman_active": false, "kinetic_energy": "N 78%, Al 20%", "motion": "stretches Al–N"}, {"frequency_cm-1": 830, "symmetry": "Ag", "relative_intensity": null, "raman_active": true, "kinetic_energy": "N 82%, Al 17%", "motion": "stretches Al–N"}, {"frequency_cm-1": 840, "symmetry": "Ag", "relative_intensity": null, "raman_active": true, "kinetic_energy": "N 83%, Al 15%", "motion": "stretches Al–N"}]}, "structure": {"cell": {"a": 5.838, "b": 7.473, "c": 9.917, "alpha": 83.63, "beta": 76.83, "gamma": 79.59}, "sites": [["Li", "2i", 0.0313, 0.1738, 0.3881], ["Li", "2i", 0.2897, 0.3203, 0.8552], ["Sr", "2i", 0.4762, 0.1159, 0.1283], ["Sr", "2i", 0.4957, 0.366, 0.3727], ["Al", "2i", 0.031, 0.939, 0.1244], ["Al", "2i", 0.0524, 0.4543, 0.6232], ["Al", "2i", 0.0635, 0.7035, 0.8669], ["Al", "2i", 0.3216, 0.057, 0.6003], ["Al", "2i", 0.325, 0.5597, 0.1019], ["Al", "2i", 0.3318, 0.7915, 0.3525], ["N", "2i", 0.1144, 0.4171, 0.2202], ["N", "2i", 0.1263, 0.145, 0.9957], ["N", "2i", 0.1507, 0.6324, 0.4716], ["N", "2i", 0.1589, 0.9093, 0.7387], ["N", "2i", 0.3018, 0.7908, 0.1674], ["N", "2i", 0.331, 0.2952, 0.6438], ["N", "2i", 0.3373, 0.0228, 0.4117], ["N", "2i", 0.3488, 0.5686, 0.9075]], "relaxed_in": "r²SCAN", "starting_structure": "a calculated one from the Materials Project"}, "ground_state": {"method": "r²SCAN", "program": "dft", "energy_above_hull_meV_per_atom": 0, "magnetic_order": "none"}, "notes_on_the_results": {"notes": ["The Born charges, as means over directions and each element's atoms, are 0.96 for Li, 2.64 for Sr, 2.43 for Al and −2.72 for N. A line's dipole needn't follow from the mean Born charges, since their principal values run from 2.00 to 2.94 for Al and from −3.39 to −2.14 for N."]}, "run_times": {"this_property": ["r²SCAN DFPT Γ-point phonons, permittivity and Born charges with their ground state (36 atoms, 30 k-points, further k-points of its own for the field's response): 1.9 min on 16 vCPUs (Intel Xeon)."]}}